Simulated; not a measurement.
{"formula": "AgV2Cl8", "space_group": "C2/m", "property": "band gap", "method": {"name": "HSE06, without phonons or spin–orbit coupling", "program": "dft", "known_error": "In our tests HSE06 and r²SCAN disagreed on which magnets are half-metals, as on Co₂MnSi and Co₂FeSi, and we have no test of one spin's gap against measurement."}, "notes": ["HSE06 exaggerates a metal's splitting of the spins, and can make a half-metal of one that really has no such gap, or no moments.", "The calculation keeps the crystal's symmetry, so it could miss a gap that needs orbitals or charges to order, or atoms to pair.", "The remaining notes are on the crystal's structure and ground state.", "r²SCAN+U+rVV10 can choose the wrong magnetic order, or give one to a crystal that really has none."], "caution": "Some of these results are doubtful; see the notes after them.", "structure": {"cell": {"a": 12.707, "b": 7.561, "c": 6.227, "beta": 98.73}, "sites": [["Ag", "2a", 0, 0, 0], ["V", "4i", 0.1838, 0, 0.6416], ["Cl", "4i", 0.1719, 0, 0.2838], ["Cl", "4i", 0.3527, 0, 0.7611], ["Cl", "8j", 0.1001, 0.2302, 0.7508]], "relaxed_in": "r²SCAN+U+rVV10 (U = 1 eV on V)", "starting_structure": "a calculated one from the Alexandria database"}, "values": {"band_gap_eV": 0.0, "gap_of_one_spin_eV": 4.36, "sizes_of_the_largest_moments_within_atomic_spheres_μB": {"V": 1.36}}, "ground_state": {"method": "r²SCAN+U+rVV10", "program": "dft", "energy_above_hull_meV_per_atom": 108, "band_gap_eV": 0.0, "magnetic_order": "ferromagnetic", "kind_of_order_is_decided_in_this_method": false}, "notes_on_the_results": {"notes": ["Those differ slightly, which adds to the error of any difference between the runs, and can by itself fail a check.", "It is a half-metal in HSE06: the minority spin has a gap of 4.36 eV, with the Fermi level about 1.2 eV above the gap's lower edge.", "In r²SCAN+U+rVV10 it is a half-metal too.", "The remaining notes are on the crystal's structure and ground state.", "The crystal's relaxation moved far from the starting structure.", "The magnetic order is undecided, since the lowest states are too close to rank with confidence.", "The ground state's Fermi level lies about 0.5 eV below a gap of about 1.2 eV, with 1 hole between them for every 11 atoms.", "The crystal comes out as a metal with its U, which suits insulators: a U favours moments, and an order of charges or orbitals that would open a gap can be missed."]}, "run_times": {"this_property": ["HSE06 single point with band energies, 2 runs (11 atoms, 50 k-points, bands at 9 k-points, spin-polarised): 32 to 94 s each on 16 vCPUs.", "PBEsol+U single point (11 atoms, 8 k-points, spin-polarised): 12 s on 4 vCPUs (Intel Xeon).", "PBEsol+U search for the lowest filling of the orbitals (11 atoms, 8 k-points, spin-polarised, light settings): 94 s on 4 vCPUs (Intel Xeon).", "PBEsol+U single point (11 atoms, 8 k-points, spin-polarised): 8 s on 4 vCPUs (Intel Xeon).", "Together these used 41 vCPU-minutes."]}}